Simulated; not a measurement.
{"formula": "Cs2SnSe4", "space_group": "C2/m", "property": "Mössbauer parameters", "of": {"nucleus": "119Sn"}, "method": {"name": "r²SCAN+rVV10", "program": "dft", "known_error": "In our tests its isomer shifts missed 27 measured ones by 0.12 mm/s on average, and its splittings were typically a quarter off, and too large for tin(II)."}, "notes": ["The parameters are for atoms at rest. Velocities are for the γ ray of 23.87 keV. The splitting has the sign of eQVzz, for the excited level's tabulated quadrupole moment Q of −132 mb (Stone, IAEA, INDC(NDS)-0833, 2021).", "The isomer shift is against CaSnO₃ or SnO₂, from the density at the nucleus by a straight line that is fitted to the measured shifts of 27 sites. How well it ranks similar crystals hasn't been tested.", "Spin–orbit coupling is left out, which can move the gradients at and beside Sn. In our tests it moved some heavy elements' by next to nothing, and Bi's in Bi₂Se₃ by over half.", "The remaining notes are on the crystal's structure and ground state.", "The gap in r²SCAN+rVV10 is typically 20 to 30% too narrow, by our tests."], "caution": "The crystal's structure or ground state is in some doubt; see the notes after the results.", "structure": {"cell": {"a": 15.666, "b": 7.738, "c": 10.247, "beta": 122.05}, "sites": [["Cs", "4i", 0.0901, 0, 0.3552], ["Cs", "4i", 0.3418, 0, 0.2109], ["Sn", "4i", 0.3381, 0, 0.7912], ["Se", "4i", 0.172, 0, 0.7657], ["Se", "4i", 0.3739, 0, 0.585], ["Se", "8j", 0.0827, 0.2373, 0.0241]], "relaxed_in": "r²SCAN+rVV10", "starting_structure": "a calculated one from the Open Quantum Materials Database"}, "values": {"sites": {"Sn": {"isomer_shift_mm_per_s": 1.58, "quadrupole_splitting_mm_per_s": 1.18, "Vzz_1e21_V_per_m2": -14.0, "asymmetry": 0.31, "Vzz_axis": "at 23° to its shortest bond (to Se)"}}}, "ground_state": {"method": "r²SCAN+rVV10", "program": "dft", "energy_above_hull_meV_per_atom": 10, "magnetic_order": "none"}, "notes_on_the_results": {"notes": ["By Löwdin's projections, Sn's valence shell holds 1.23 s and 2.08 p electrons, of which the p orbital along the axis of Vzz holds 0.72 electrons, and the two across it 0.68 each on average. These counts move charge from anions to cations, so they compare only between sites with like neighbours, and to about 0.03 electron. In our tests an imbalance of under 0.2 electron followed the gradient poorly. In a few test crystals an s electron was worth about +3.6 mm/s of shift, and a p electron −0.4.", "The remaining notes are on the crystal's structure and ground state.", "Learned potentials relaxed some other structures of this formula and put them higher, and DFT didn't calculate them, so one may still be lower."]}, "run_times": {"this_property": ["r²SCAN+rVV10 single point with electric field gradients (14 atoms, 100 k-points): 19 s on 16 vCPUs (Intel Xeon).", "r²SCAN+rVV10 single point (14 atoms, 100 k-points): 11 s on 16 vCPUs (AMD EPYC).", "Together these used 8.0 vCPU-minutes."]}}